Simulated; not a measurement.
{"formula": "Co3Ga2Al", "space_group": "P4/mmm", "property": "surface energy and work function", "of": {"face": "(1 0 0)", "terminations": ["3 Co, with Ga2Al at 1.44 Å beneath it as cut", "Ga2Al, with 3 Co at 1.43 Å beneath it as cut"]}, "method": {"name": "r²SCAN on a slab", "program": "dft", "known_error": "In our r²SCAN tests on four faces of Fe and Ni, work functions were 0.25 to 1.0 eV too low, and Fe's mean surface energy matched measurement; other magnets' are untested."}, "notes": ["The slab was started in the crystal's magnetic order, and no other was tried at the face.", "The surface stress is rough: in our test on one face of a metal, it went from 0.8 to 1.9 N/m with the mesh and the thickness.", "The moments are sizes, for each element's outermost atoms, however deep those lie. Each is within a sphere whose radius is about 0.4 of its atom's shortest bond, so a change in that bond at the face changes the value by that alone.", "The slab's two sides differ, so its energy and stress are their means, and any pair of numbers is in the order of the terminations.", "The slab is bare and stoichiometric. A learned potential (PET-OMat) chose its cut and starting positions, from which r²SCAN relaxed it, with its middle held. A reconstruction may have been missed, and no other thickness was tried.", "The remaining notes are on the crystal's structure and ground state.", "r²SCAN can give a metal moments that are too large, or that the real one lacks, and can choose the wrong order."], "structure": {"cell": {"a": 2.87, "c": 8.397}, "sites": [["Co", "1a", 0, 0, 0], ["Co", "2g", 0, 0, 0.3331], ["Ga", "2h", 0.5, 0.5, 0.168], ["Al", "1d", 0.5, 0.5, 0.5]], "relaxed_in": "r²SCAN", "starting_structure": "a calculated one from the Open Quantum Materials Database", "slab": {"atoms": 48, "thickness_A": 11.5, "surface_cell": {"a": 2.87, "b": 16.79, "gamma": 90.0}}}, "values": {"mean_surface_energy_J_per_m2": 2.41, "work_function_eV": [4.4, 3.88], "mean_tensile_surface_stress_averaged_over_directions_N_per_m": 2.6, "outer_atoms_move_out_from_slab_middle_A": [{"Co": 0.11}, {"Ga": 0.02, "Al": -0.07}], "moment_within_spheres_of_topmost_atoms_μB": [{"Co": 1.71}, {"Co": 0.99}], "their_moment_within_spheres_in_the_crystal_μB": [{"Co": 0.66}, {"Co": 0.66}]}, "ground_state": {"method": "r²SCAN", "program": "dft", "energy_above_hull_meV_per_atom": 0, "magnetic_order": "antiferromagnetic"}, "notes_on_the_results": {"notes": ["The cut breaks 33.2 Co–Ga (2.46 to 2.47 Å), 16.6 Co–Al (2.47 Å), 12.5 Co–Co (2.87 Å), 8.3 Ga–Ga (2.87 Å) and 4.2 Al–Al (2.87 Å) bonds per nm², for the two new faces together.", "Another cut of this face gives 2.51 J/m²."]}, "run_times": {"this_property": ["The learned potential PET-OMat, first guess at the structure, which DFT may not use (12 atoms): 7 s on 4 vCPUs (AMD EPYC).", "The learned potential PET-OMat, screening and relaxations of candidate slabs, 4 runs: from 14 s (at most 105 atoms) to 4.0 min (at most 96 atoms, 11 faces) on 16 vCPUs (AMD EPYC), summing to 5.7 min.", "r²SCAN relaxation in a fixed cell, 4 runs (spin-polarised, cell with vacuum): from 28 s (24 atoms, 81 k-points, 4 steps) to 2.7 min (72 atoms, 27 k-points, 5 steps) on 16 vCPUs (AMD EPYC), summing to 7.6 min.", "r²SCAN single point, 7 runs (spin-polarised): from 33 s (12 atoms, 1,748 k-points) to 5.0 min (72 atoms, 56 k-points, cell with vacuum) on 16 vCPUs (AMD EPYC), summing to 15 min.", "Together these used 7.6 vCPU-hours.", "These runs were for 4 cuts of its faces together."]}}